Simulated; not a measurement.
{"material": "amorphous Mo₅₇N₂₄Zn₁₉", "nominal_atomic_percent": {"Mo": 57.0, "N": 24.0, "Zn": 19.0}, "how_its_cells_were_made": "The learned potential PET-MAD-S 1.6 cooled 6 melts of about 100 atoms (starting temperature 3000 to 3500 K) at 65 to 77 K/ps, with its pressure corrected to DFT's, to 45% of their starting temperature, and then to 300 K in a few ps. VASP, in r²SCAN at one k-point, without spin, then relaxed each glass's atoms and volume at 0 K. Springs keep nitrogen atoms from pairing while a cell is hot, so a real melt might lose that nitrogen as gas. So fast a quench leaves more disorder than a real glass has, and the composition may really crystallise or unmix.", "cell": "Number 2 of 5. One cell's values scatter about the glass's.", "atoms_in_the_cell": {"Mo": 57, "N": 24, "Zn": 19}, "structure": {"method": "A learned potential's quench, relaxed in r²SCAN by VASP.", "cubic_cell_side_angstrom": 11.072, "positions_angstrom": {"Mo": [[4.43, 9.44, 11.04], [6.14, 0.53, 6.07], [8.48, 9.72, 5.42], [5.12, 2.86, 9.28], [4.64, 7.85, 8.74], [3.9, 6.01, 5.2], [5.31, 6.78, 0.85], [2.78, 6.78, 2.51], [7.16, 1.76, 8.1], [0.35, 1.61, 8.5], [7.74, 3.31, 10.1], [9.23, 9.35, 11.01], [5.84, 2.77, 1.03], [6.29, 6.84, 7.18], [1.86, 4.83, 6.61], [7.07, 9.87, 7.91], [8.73, 4.15, 4.05], [2.38, 3.46, 9.88], [3.05, 2.48, 7.62], [7.46, 4.99, 0.73], [1.45, 2.05, 0.91], [1.43, 5.56, 0.67], [0.43, 8.23, 1.93], [3.32, 0.9, 10.46], [4.52, 0.01, 8.3], [9.0, 1.07, 6.39], [5.86, 4.85, 3.36], [7.47, 7.13, 2.25], [6.37, 2.04, 3.56], [2.13, 7.89, 10.85], [1.56, 1.24, 3.68], [2.29, 7.63, 7.42], [4.61, 8.96, 2.81], [9.27, 1.22, 3.69], [8.93, 9.34, 2.71], [11.05, 8.23, 8.97], [3.56, 3.15, 4.24], [10.47, 3.48, 11.0], [6.3, 7.48, 4.57], [9.9, 5.6, 1.76], [2.49, 9.3, 4.58], [6.51, 0.26, 10.25], [0.73, 10.65, 10.54], [9.11, 5.76, 9.77], [9.2, 1.01, 10.18], [8.78, 7.8, 7.56], [0.22, 2.69, 5.41], [1.83, 10.4, 8.21], [8.63, 2.99, 1.81], [4.58, 9.21, 6.0], [5.62, 3.49, 6.22], [2.23, 10.23, 2.05], [7.01, 7.87, 10.12], [3.45, 4.09, 1.58], [6.67, 10.31, 3.68], [9.3, 7.2, 4.46], [9.83, 10.38, 8.15]], "N": [[3.61, 3.92, 6.06], [3.72, 7.95, 1.22], [5.08, 1.82, 7.41], [5.43, 4.75, 1.28], [2.59, 10.13, 0.04], [1.07, 2.96, 7.16], [0.19, 8.62, 11.01], [9.02, 7.76, 9.69], [3.99, 2.77, 11.01], [3.77, 5.14, 3.39], [0.01, 1.51, 10.56], [9.6, 7.44, 2.39], [8.27, 10.34, 9.53], [7.68, 0.69, 4.79], [7.82, 7.78, 5.84], [3.56, 9.3, 7.79], [6.87, 3.63, 4.7], [4.25, 7.84, 4.44], [9.3, 1.52, 8.29], [7.64, 5.95, 4.0], [9.36, 2.68, 5.23], [2.37, 2.73, 2.55], [10.65, 5.52, 10.95], [5.72, 9.56, 9.46]], "Zn": [[1.33, 5.85, 9.07], [0.08, 5.14, 4.49], [10.64, 4.17, 8.25], [10.68, 0.1, 1.81], [5.12, 0.31, 1.61], [3.61, 5.75, 10.19], [0.07, 8.78, 6.27], [6.75, 9.38, 1.19], [11.05, 9.99, 3.99], [4.19, 5.22, 7.92], [1.34, 7.04, 4.9], [6.15, 5.45, 9.49], [10.77, 6.33, 6.88], [7.75, 4.53, 7.64], [7.8, 0.53, 1.52], [4.19, 0.38, 3.88], [0.47, 0.13, 6.05], [0.02, 3.36, 2.72], [2.95, 0.48, 5.93]]}}, "density": {"method": "The volume that VASP's r²SCAN gave after the learned potential's quench.", "known_error": "Against 31 measured amorphous metals it was 3% high on average, and its root-mean-square error in a change was 9%.", "g_per_cm3": 8.62}, "resistivity": {"method": "Calculated by the Kubo–Greenwood formula, in r²SCAN without spin, by our plane-wave PAW DFT code, at 500 eV on a shifted 3×3×3 mesh. The formula's delta function is broadened to a half-width of 0.1 eV at 1/e of its height. The conductivity is averaged over the axes. The structure is VASP's relaxed one, with no thermal motion, so the temperature enters only by the Fermi function. Spin–orbit coupling, localisation beyond the cell, and a real sample's impurities, voids and surfaces are left out.", "known_error": "It narrowly missed our bar on 93 measured amorphous metals with under 40% of Mn, Fe and Co. It was about 10% low on average, and the root-mean-square error of the logarithm was 26% (32% among films), against 53% for one constant. By a split made afterwards, the 71 that are based on transition metals give 21% against 28%, with 83% of clearly different pairs in the right order, where our bar is 85%. All ten that measure over 300 µΩ cm came out at 0.4 to 0.7 of that. Only one of the 93 held nitrogen, and none was a boride or phosphide of an early transition metal.", "cautions": ["Some of these results are doubtful; see the notes after them."], "at_300_k_microohm_cm": 195.0, "at_other_broadenings_microohm_cm": {"0.05 eV": 198.0, "0.2 eV": 189.0, "0.4 eV": 173.0}, "notes_on_the_results": {"cautions": ["In this cell, the program found no broadening at which the conductivity is level at 300 K.", "Among the checked alloys that were calculated at 100 to 200 µΩ cm, one constant did as well as this method (22%), so a small difference from another such alloy may not be real."]}}, "density_of_states": {"method": "Our sums over the same levels, in r²SCAN without spin, by our plane-wave PAW DFT code, each broadened by exp(−x²/s²) with s = 0.15 eV, and counting both spins.", "known_error": "It wasn't checked against measurements. A measured Sommerfeld coefficient is larger than the bare one, by the electrons' coupling to vibrations and spins.", "at_the_fermi_level_per_ev_and_atom": 0.51}, "run_times": ["r²SCAN ground state and Kubo–Greenwood sums in our DFT code (100 atoms): 179 s on 16 vCPUs (AMD EPYC)."]}